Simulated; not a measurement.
{"formula": "YbAuAs", "space_group": "P6_3/mmc", "property": "relaxed structure and formation energy", "method": {"name": "r²SCAN", "program": "dft", "known_error": "On compounds other than oxides and halides in our tests, it missed measured formation enthalpies by 0.06 eV per atom and volumes by 1.6% on average. Its competing phases and elements may have used any of our builds. Put on one zero, their energies agreed within 0.13 meV per atom in nine of ten, but about one magnetic run in fifty ended in another state."}, "notes": ["A learned potential took the relaxation's first steps, and DFT finished it. No distortion of lower symmetry was looked for, except any that an order of spins or orbitals brings, so the crystal may be unstable against one.", "The values with spin–orbit coupling rest on a further run, with no atom moved. All the others leave it out.", "The hull is built from a list of measured and predicted phases of these elements, in the same method. Most of those were relaxed by a learned potential and then loosely by DFT, which in a few left the potential's cell as it was.", "In our tests the cohesive energies of 22 transition metals missed by 0.4 eV per atom on average, and a compound carries its elements' errors in proportion.", "The states at the Fermi level are averaged over about 0.1 eV.", "The formation energy is relative to fcc Yb, fcc Au and black As (not its usual form).", "Our list of phases has no other structure of this formula, so none was compared.", "r²SCAN binds trivalent Yb too weakly, by about 0.6 eV for each Yb atom beyond its usual error, and divalent YbCl₂ by 0.4, in our tests against measurement."], "caution": "Some of these results are doubtful; see the notes after them.", "values": {"formation_energy_eV_per_atom": -0.974, "energy_above_hull_meV_per_atom": 17, "cohesive_energy_eV_per_atom": 3.75, "band_gap_eV": 0.0, "states_at_fermi_level_per_eV_per_atom": 0.14, "unenhanced_sommerfeld_coefficient_mJ_per_K2_per_mol_of_atoms": 0.33, "density_g_per_cm3": 11.35, "volume_Å3_per_atom": 21.69, "magnetic_order": "none", "formation_energy_with_spin_orbit_eV_per_atom": -0.972, "band_gap_with_spin_orbit_eV": 0.0, "states_at_fermi_level_with_spin_orbit_per_eV_per_atom": 0.44, "dimensions_of_bonding": 3, "is_polar": false, "nearest_neighbours_Å": {"Au–As": 2.55, "Yb–Au": 3.2}, "neighbours": {"Yb": "6 Au at 3.20 Å and 6 As at 3.20 Å [YbAs₆ octahedron]", "Au": "3 As at 2.55 Å and 6 Yb at 3.20 Å [AuAs₃ trigonal plane]", "As": "3 Au at 2.55 Å and 6 Yb at 3.20 Å"}, "shortest_distances_of_other_pairs_Å": {"Yb–Yb": 3.85}, "lowest_mixture_of_other_formulas": [{"formula": "Yb3Au2As3", "space_group": "P6_3/mmc", "share_of_atoms": 0.84, "formation_energy_eV_per_atom": -1.115, "structure_is_by_analogy": true}, {"formula": "YbAu6", "space_group": "C2/c", "share_of_atoms": 0.13, "formation_energy_eV_per_atom": -0.413, "structure_is_by_analogy": true}, {"formula": "Au2As3", "space_group": "C2/m", "share_of_atoms": 0.031, "formation_energy_eV_per_atom": -0.048, "structure_is_by_analogy": true}], "energy_above_that_mixture_meV_per_atom": 17}, "structure": {"cell": {"a": 4.418, "c": 7.702}, "sites": [["Yb", "2a", 0, 0, 0], ["Au", "2c", "1/3", "2/3", 0.25], ["As", "2d", "1/3", "2/3", 0.75]], "relaxed_in": "r²SCAN", "before_relaxation": {"source": "a calculated one from the Alexandria database", "space_group": "P6_3/mmc", "cell": {"a": 4.44, "c": 7.799}, "sites": [["Yb", "2a", 0, 0, 0], ["Au", "2c", "1/3", "2/3", 0.25], ["As", "2d", "1/3", "2/3", 0.75]]}}, "notes_on_the_results": {"notes": ["Through its 6 As, Yb shares faces with 2 Yb, edges with 6 Yb and 6 Au, and corners with 12 Yb (Yb–As–Yb 133°) and 6 Au. Through its 3 As, Au shares edges with 6 Yb, and corners with 6 Yb and 6 Au (Au–As–Au 120°).", "The relaxed crystal is itself among the listed phases, one built by analogy.", "No lower state came from starting with parallel spins.", "It has no gap, as the valence and conduction bands overlap, by at least 0.29 eV. r²SCAN puts ytterbium's filled 4f states too high, which often closes a gap. In that functional the crystal's electrons nearly fill whole bands, so the real one may well be a semiconductor.", "With spin–orbit coupling it has no gap, as the valence and conduction bands overlap by at least 0.28 eV. Without it there is none, as they overlap by at least 0.29 eV. The two overlaps come from different k-points, so a change in them needn't all be the coupling's."]}, "run_times": {"relaxation_and_ground_state": ["The learned potential PET-MAD, first guess at the structure, which DFT may not use (6 atoms): 12 s on 4 vCPUs (AMD EPYC).", "r²SCAN single point, 5 runs (6 atoms): from 9 s (320 k-points, light settings) to 18 s (847 k-points) on 4 vCPUs (Intel Xeon), summing to 68 s.", "r²SCAN relaxation, 2 runs (6 atoms): 16 s (196 k-points, 5 steps) and 18 s (405 k-points, 3 steps) on 4 vCPUs (Intel Xeon).", "r²SCAN single point with band energies, 2 runs (6 atoms, 405 k-points): 12 s (bands at 26 k-points) and 33 s (bands at 155 k-points) on 4 vCPUs (Intel Xeon).", "r²SCAN single point with band energies (6 atoms, 405 k-points, bands at 417 k-points): 18 s on 16 vCPUs (Intel Xeon).", "r²SCAN single point with density of states (6 atoms, 196 k-points, 1,568-point k-mesh for the density of states): 18 s on 4 vCPUs (Intel Xeon).", "r²SCAN+SOC single point with density of states (6 atoms, 196 k-points, 1,568-point k-mesh for the density of states): 19 s on 16 vCPUs (Intel Xeon).", "r²SCAN+SOC single point with band energies (6 atoms, 196 k-points, bands at 10 k-points): 23 s on 4 vCPUs (Intel Xeon).", "Together these used 23 vCPU-minutes."]}}